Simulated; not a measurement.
{"formula": "Sc3MnNi8", "space_group": "R3m", "property": "magnetocrystalline anisotropy and orbital moments", "method": {"name": "r²SCAN with spin–orbit coupling, in the projected form, by second variation, summed by tetrahedra", "program": "dft", "known_error": "On 20 ferromagnetic metals in our tests, given their measured structures and orders, it had the measured easy direction for 16 and the anisotropy constant within a factor of two for 10, but another order can reverse its sign. r²SCAN has no unique form for spins that can tilt. On 60 random magnets with small cells, in the DFT code but with smearing, older PAW data and coarser k-meshes, the spin–orbit part in its multicollinear form, which we trust less, differed from the projected form's by a median of 21%, and had the other sign for 6. In the projected form, second variation came within 10% of self-consistent runs for 56 of the 58 of those that had both."}, "notes": ["The anisotropy is for 0 K, and includes the dipolar energy. We haven't tested the orbital moments against measurements.", "An element's sites are numbered as they come in the structure.", "The remaining notes are on the crystal's structure and ground state.", "r²SCAN can give a metal moments that are too large, or that the real one lacks, and can choose the wrong order."], "caution": "Some of these results are doubtful; see the notes after them.", "values": {"anisotropy_constant_MJ_per_m3": -0.023, "anisotropy_energy_meV_per_magnetic_atom": -0.023, "easy_plane_at_right_angles_to": "c", "direction_is_clear_of_the_k_point_error": false, "spin_magnetisation_T": 0.4, "orbital_moments_μB": {"spins along c": {"Sc1": -0.003, "Sc2": -0.003, "Mn": 0.012, "Ni1": 0.03, "Ni2": 0.014, "Ni3": 0.013, "Ni4": 0.018}, "spins along a": {"Sc1": -0.002, "Sc2": -0.002, "Mn": 0.012, "Ni1": 0.024, "Ni2": 0.01, "Ni3": 0.015, "Ni4": 0.019}}}, "structure": {"cell": {"a": 4.798, "c": 23.556}, "sites": [["Sc", "3a", 0, 0, 0], ["Sc", "3a", 0, 0, 0.1281], ["Sc", "3a", 0, 0, 0.51], ["Mn", "3a", 0, 0, 0.6317], ["Ni", "3a", 0, 0, 0.3166], ["Ni", "3a", 0, 0, 0.8167], ["Ni", "9b", 0.1672, 0.8328, 0.3997], ["Ni", "9b", 0.1675, 0.8325, 0.9006]], "relaxed_in": "r²SCAN", "starting_structure": "a calculated one from the Alexandria database"}, "ground_state": {"method": "r²SCAN", "program": "dft", "energy_above_hull_meV_per_atom": 0, "magnetic_order": "ferromagnetic"}, "notes_on_the_results": {"notes": ["Spin–orbit coupling is added to the collinear state by second variation. In r²SCAN the spin moments within atomic spheres are Sc1 −0.09, Sc2 −0.12, Sc3 −0.08, Mn 4.03, Ni1 0.38, Ni2 0.19, Ni3 0.21, Ni4 0.30 μB. The magnetic atoms are taken to be those of Mn.", "The spins come out lying in the plane at right angles to c. Along c they cost 0.0227 meV per magnetic atom more, so K = −0.0232 MJ/m³, to within about 0.0160 from the k-points and how they are summed. K is too near its error, so which direction is easier isn't settled.", "In meV per magnetic atom, the energy along a less that along c is made of +0.020 from spin–orbit coupling in second variation with smearing, −0.003 from removing the smearing and −0.040 from the dipolar fields between the atoms (without a sample's shape). Half the change in each element's spin–orbit energy is Sc +0.002, Mn +0.019, Ni −0.001. That splits what two elements cause together equally between them, and would add up to the first part if second order were exact.", "Orbital moments are means over a site's atoms, projected on orthogonalised (Löwdin) atomic orbitals, in second variation, and positive where parallel to the atom's spin.", "The anisotropy field 2|K|/M would be 0.145 T, but no field, magnetic hardness or energy product is given as a value, since K's sign isn't settled.", "The dipolar part is summed over the spin density of the run without spin–orbit coupling. It leaves out each atom's field on itself, taking an atom to be all the points that lie nearest to it.", "In its projected form, r²SCAN sees the spin density only along the direction that is being tested, so a tilt of the spins away from that direction has no exchange field.", "The finest k-mesh has 6,912 points. The directions' energies are summed on it by tetrahedra, which have no smearing but converge more slowly with the k-mesh. The density, the spin and orbital moments and the elements' shares have a Gaussian smearing of 0.1 eV. The PAW data and the cutoff, of 528 eV, are the defaults of the DFT code."]}, "run_times": {"this_property": ["r²SCAN single point (12 atoms, 256 k-points, spin-polarised): 31 s on 8 vCPUs (Intel Xeon).", "NumPy and SciPy, dipolar sum over the spin density: 6 s on 8 vCPUs (Intel Xeon).", "r²SCAN single point with force-theorem magnetic anisotropy, continued from the converged state, 2 runs (12 atoms, 256 k-points, spin-polarised): 4.8 min (2,048-point k-mesh for the non-self-consistent bands) and 11 min (6,912-point k-mesh for the non-self-consistent bands) on 8 vCPUs (Intel Xeon).", "Together these used 2.1 vCPU-hours."]}}